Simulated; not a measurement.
{"formula": "NiTiO3", "space_group": "P1", "property": "orbital make-up of the electronic states", "method": {"name": "r²SCAN+U (U = 2.4 eV on Ni and 1.4 eV on Ti), with Löwdin's projections of the states", "program": "our DFT code", "known_error": "In our tests on eleven compounds of Cr to Ni, VASP's U, which acts on other orbitals than our DFT code's, gave the d states 1 to 9 points more of the valence edge, in one made the lowest empty state another band's, and moved the d states' centre up by up to 0.4 eV and the anion's p down by up to 0.6 in the five where those were compared, while another choice of orbitals often changes a share by 10 to 60% of itself."}, "notes": ["Our DFT code projects the states on free atoms' orbitals, made orthogonal by Löwdin's method, and our own script averages over energy, so counts and shares are approximate.", "A shell's centre is the mean energy of the middle 80% of its filled states, over all its element's atoms, and its marks are the means around their 10% and 90% points. Its count includes its share of the bonds, so a formally empty shell has one too.", "What a shell has below the lowest energy that is counted, as in the 2s bands of N, O and F, is left out, so its count can be short.", "Energies are from the valence-band top, and states are counted down to −12 eV. A shell may have gaps between its marks, so its centre is a mean and needn't be a level. Weight in a distant band can pull a mark far out, and the centre too.", "The U lowers the filled states of the shell that it acts on and raises the empty ones, so these figures depend on its size.", "The shares of the highest filled and the lowest empty state are means over any states that are degenerate with them. Those within 0.3 eV can differ, since a flatter band nearby can outweigh that state.", "The rest of the states lies in shells that aren't named, such as most elements' outer s, or in no orbital, as between the atoms. Most metals' empty p shells aren't projected on, so their neighbours' counts and shares take in part of that weight.", "The remaining notes are on the crystal's structure and ground state.", "In our tests on oxides of divalent Mn or Ni, the gap in r²SCAN with a U was mostly too narrow, by up to 1.8 eV.", "r²SCAN+U can choose the wrong magnetic order, or give one to a crystal that really has none."], "caution": "The crystal's structure or ground state is in some doubt; see the notes after the results.", "structure": {"cell": {"a": 5.04, "b": 5.444, "c": 20.919, "alpha": 85.65, "beta": 89.91, "gamma": 62.5}, "sites": [["Ni", "1a", 0, 0, 0], ["Ni", "1a", 0.0188, 0.9623, 0.8604], ["Ni", "1a", 0.191, 0.6106, 0.5968], ["Ni", "1a", 0.2122, 0.5661, 0.4592], ["Ni", "1a", 0.3965, 0.2034, 0.1997], ["Ni", "1a", 0.4146, 0.1657, 0.0593], ["Ni", "1a", 0.6234, 0.7645, 0.6554], ["Ni", "1a", 0.7966, 0.4018, 0.4004], ["Ni", "1a", 0.8147, 0.3651, 0.2598], ["Ni", "1a", 0.9055, 0.1942, 0.6983], ["Ti", "1a", 0.1027, 0.7888, 0.3014], ["Ti", "1a", 0.1075, 0.782, 0.1593], ["Ti", "1a", 0.3105, 0.38, 0.9002], ["Ti", "1a", 0.3345, 0.3662, 0.7528], ["Ti", "1a", 0.4986, 0.9929, 0.5004], ["Ti", "1a", 0.5057, 0.9813, 0.3589], ["Ti", "1a", 0.6115, 0.7944, 0.7957], ["Ti", "1a", 0.7061, 0.5767, 0.9606], ["Ti", "1a", 0.7044, 0.5901, 0.1019], ["Ti", "1a", 0.9024, 0.1807, 0.5617], ["O", "1a", 0.0526, 0.2762, 0.4831], ["O", "1a", 0.0773, 0.5593, 0.2399], ["O", "1a", 0.0935, 0.1343, 0.3386], ["O", "1a", 0.1156, 0.4339, 0.1178], ["O", "1a", 0.1325, 0.0155, 0.2156], ["O", "1a", 0.1594, 0.2913, 0.9748], ["O", "1a", 0.2546, 0.877, 0.0827], ["O", "1a", 0.2883, 0.142, 0.844], ["O", "1a", 0.297, 0.7292, 0.9398], ["O", "1a", 0.3484, 0.02, 0.724], ["O", "1a", 0.3572, 0.6098, 0.8167], ["O", "1a", 0.3607, 0.8898, 0.5748], ["O", "1a", 0.4428, 0.4907, 0.6824], ["O", "1a", 0.4758, 0.7599, 0.4396], ["O", "1a", 0.4937, 0.338, 0.5383], ["O", "1a", 0.5137, 0.634, 0.3177], ["O", "1a", 0.5298, 0.2162, 0.4151], ["O", "1a", 0.5599, 0.4902, 0.1751], ["O", "1a", 0.653, 0.0771, 0.2822], ["O", "1a", 0.679, 0.3587, 0.0404], ["O", "1a", 0.6953, 0.9346, 0.1385], ["O", "1a", 0.7175, 0.2273, 0.9194], ["O", "1a", 0.7329, 0.8137, 0.0156], ["O", "1a", 0.7525, 0.0766, 0.7812], ["O", "1a", 0.8485, 0.6719, 0.8801], ["O", "1a", 0.8745, 0.9502, 0.637], ["O", "1a", 0.898, 0.5393, 0.7472], ["O", "1a", 0.9112, 0.8371, 0.5161], ["O", "1a", 0.9395, 0.4163, 0.6167], ["O", "1a", 0.958, 0.6897, 0.3746]], "relaxed_in": "r²SCAN+U (U = 2.4 eV on Ni and 1.4 eV on Ti)", "starting_structure": "a calculated one from the Materials Project"}, "values": {"filled_shells": {"Ni 3d": {"electrons_per_atom": 8.2, "centre_eV": -3.11, "lower_mark_eV": -5.7, "upper_mark_eV": -1.3}, "Ti 3d": {"electrons_per_atom": 1.9, "centre_eV": -4.1, "lower_mark_eV": -6.0, "upper_mark_eV": -1.7}, "O 2p": {"electrons_per_atom": 5.0, "centre_eV": -3.52, "lower_mark_eV": -5.8, "upper_mark_eV": -1.3}}, "shares_within_0.3_eV_of_the_valence_band_top_percent": {"O 2p": 65, "Ni 3d": 29, "Ti 3d": 4, "the rest": 3}, "shares_within_0.3_eV_of_the_conduction_band_bottom_percent": {"Ti 3d": 80, "Ni 3d": 9, "O 2p": 8, "the rest": 3}, "shares_of_the_highest_filled_state_percent": {"O 2p": 65, "Ni 3d": 28, "Ti 3d": 5, "the rest": 2}, "shares_of_the_lowest_empty_state_percent": {"Ti 3d": 88, "O 2p": 8, "Ni 3d": 2, "the rest": 3}}, "ground_state": {"method": "r²SCAN+U", "program": "our DFT code", "energy_above_hull_meV_per_atom": 17, "magnetic_order": "ferrimagnetic", "kind_of_order_is_decided_in_this_method": false}, "notes_on_the_results": {"notes": ["The remaining notes are on the crystal's structure and ground state.", "The crystal lies 17 meV per atom above another structure of this formula, a measured one (COD 9007389) in space group R-3.", "The magnetic order is undecided, since the lowest states are too close to rank with confidence. Its opposed Ni moments are equal, as in an antiferromagnet, and it counts as ferrimagnetic only because no symmetry relates their sites."]}, "run_times": {"this_property": ["Our DFT code, r²SCAN+U single point with density of states (50 atoms, 90 k-points, 468-point k-mesh for the density of states, spin-polarised): 39 min on 16 vCPUs (AMD EPYC)."]}}